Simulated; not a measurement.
{"film": "Al3Ti", "face": "Al₃Ti(110)", "precursor": "TiCpCl3", "co_reactants": ["AlI3", "H2"], "abbreviations": {"CpH": "cyclopentadiene, C5H6", "Cp": "cyclopentadienyl, C5H5"}, "about": "A calculated cycle of thermal atomic layer deposition (ALD), in growth on one face of the film itself, so it says nothing of nucleation on another material. Its values are calculated, and use a measurement only where they say so. The precursor and the process may never have been tried, and volatility wasn't calculated. * marks an adsorbed species, (g) a gas and (s) a solid. Formulas show which atoms are joined, and no multiple bonds.", "caveat": "In rev-vdW-DF2's tests of this slab with Cl, CO and an adatom, a finer k-mesh than the energies' moved an energy of adsorption by up to 0.03 eV (1.9%), a wider cell (where the site was the same) by 0.007 eV (0.5%), and more held layers by 0.07 eV (4.5%), where the percentages are of those energies' mean size.", "series": ["Thermal ALD on Al₃Ti(110) with AlI3 and then H2, in which the metal's precursor changes", "Thermal ALD on Al₃Ti(110) from TiCpCl3, in which the co-reactant changes", "Thermal ALD from TiCpCl3 and AlI3 and then H2, in which the film or its face changes"], "conditions": "TiCpCl3 at 10 Pa for 2 s, then AlI3 at 100 Pa for 10 s, then H2 at 100 Pa for 10 s, each followed by 5 s in vacuum. Single AlI3 units are in equilibrium with larger molecules, which are taken to land as such units with no barrier.", "method": {"slab": "The slab was cut from the crystal at rev-vdW-DF2's lattice (a = 3.833, c = 8.610 Å), and is 8.1 Å thick, with its lowest 57% of atoms held and Al outermost. In rev-vdW-DF2 it had the lowest surface energy of 23 endings of 9 low-index faces that aren't polar, each in its smallest cell, at chemical potentials midway between those of the film's equilibria with its two neighbouring solids.", "dft": "Plane-wave PAW DFT in our DFT code. Each adsorbed fragment and each step was calculated alone on a slab about 11 to 14 Å wide. Learned potentials proposed poses and paths, and rev-vdW-DF2 gave the structures and the adsorbates' harmonic vibrations. r²SCAN+rVV10, optB88-vdW and RPBE are single points on those. optB88-vdW is close kin to rev-vdW-DF2, so their agreement shows little. RPBE has no dispersion, and can leave a molecule unbound on those structures, which acts as a false barrier to its landing, so its kinetics means little for bulky precursors.", "network": "The steps were listed by rule: the loss of each ligand, the scissions of small fragments, chosen transfers of H and of ligands, and the ways to volatile products. A step outside that list may be faster. A metal complex or silane that any of our cycles doses is taken only in the pose in which it lands, even where a step makes it on the face. Some have a form that is lower by 0.2 to about 2 eV, so such a step can be far too slow. A larger ligand breaks down only by the one or two routes that a rough search with the learned potential PET-MAD found easiest, and takes H in one order. That choice matters: for one Ru precursor, adding other cycles' carbon fragments cut the growth 7 to 600 times, and the precursor's own deposition thousands of times. The co-reactant by itself runs on all this cycle's steps, which depend on the precursor's ligands, so its own deposit, and whether growth counts as self-limited, can differ greatly between cycles on one face.", "rates": "Harmonic transition-state theory, on the adsorbates' own modes less a saddle's lowest, with those under 50 cm⁻¹ raised to that, and ideal gases with their full entropy. There's no tunnelling, and equivalent paths count once. Diffusion and a molecule's landing in its adsorbed state are assumed to have no barrier. An atom joins or leaves a solid, with no barrier, as a bare adatom. On a flat face a lone one usually lies well above the solid, so the last ligand may leave more easily at a real step or island. A metal atom can also do so with one of the face's O, as at a kink, and in a further run with one halogen. Either can give etching, which may or may not be real. Where DFT's layers of a compound film's own elements, or of Al or Zn, gather into islands, atoms also pass straight between those and the solids, which can speed etching as well as growth, though a step's values are a lone adatom's. Other atoms first have to leave theirs.", "simulation": "Our own mean-field rate equations, with 15 sites a nm² and nothing fitted to measurements, ran from the clean face for up to 100 cycles. Residues can go on building up for thousands, so even a growth that isn't marked as still changing may later fall, or stop. By-products never return, one with a metal, Si or B but no C or H leaves no faster than its vapour pressure in that functional allows (where it isn't also a reactant, and the calculated solids and 100 Pa of O2 can make it up; RPBE's is often many powers of ten above the others', and can give false etching), and the face keeps its structure. In a cycle, residues stay on top and block the face, and a solid that their chemical potentials favour is only noted. The precursor was also run by itself, on the steps that all its cycles on this face share, and once more with its metal's carbides, nitrides, oxides and phosphides free to grow and one atomic layer of the film within reach. Any carbon of its own can also become graphite, with no barrier, in a third such run, and in no other. In those three its own O, and its N except on a nitride, are crowded as its other fragments are. No other solid has a surface of its own, so the model can miss the growth of an oxide that ends a real window. The cycles ended sooner only where they repeated exactly, or were very slow to integrate. Any others are marked as still changing if their deposit varied by over 5% plus 0.005 atoms a nm² in the last 30, unless they swing. A swing's mean can depend on the time steps. The metal and each calculated compound of the film's two elements can grow, with no barrier to nucleation or to mixing, though a bare metal atom reaches a compound only through its pure solid, and one atomic layer of the earlier film can react in each cycle, or in the whole of a reactant's run by itself. Many windows rest on that depth. Bare foreign adatoms that are under 1e-20 a site name no solid, unless the face also holds islands of them, or bare carbon chains. A gas whose solids weren't calculated is assumed to have another halide's vapour pressure: TiI3 takes TiBr3's and TiI4 takes TiBr4's. In rev-vdW-DF2 at 300 °C, 37 pairs of one metal's like chlorides, bromides and iodides, of which at least one was under 100 Pa, differed by a mean 0.8 powers of ten (6% of the free energy of vaporisation), and Mo's and Rh's fluorides by up to 4.", "crowding": "A fragment's binding weakens as in DFT's layers of it, or of one with the same two or more atoms other than H, and steeply beyond the densest, which a small cell can make too sharp for a large ligand. Any other, and NH3, is raised by the layer's spreading pressure times its van der Waals footprint, and if it's volatile by at most its binding. Any attraction in DFT's layers is left out, unless single atoms gather into islands. A gas with a calculated vapour pressure counts as volatile above 1e-4 Pa, a sharp switch that can itself start or stop the growth. Only this cycle's own layers lend their curves, so another cycle on this face may crowd the same fragment differently. A molecule that may lie on top of the layer takes almost no room, so one that evaporates slowly can pile up past a layer. A metal complex's saddle is raised as its reactants are, and any other by the mean of its two sides. There are no hydrogen bonds between unlike species, so NH3 and H2O are hindered too much. In 5678 of our rev-vdW-DF2 calculations of a fragment or a saddle in a layer of another, made after this rule was chosen, the mean rise was 0.52 eV, and 0.80 eV by this rule, whose mean error was 0.50 eV (77% of the rises' mean size). 40% of those layers were of O, CO, Cl or F, and 75% on pure metals. A full layer can jam, since a step's products need their whole size in it, which can give a false lack of growth. Growth can be very sensitive to those sizes: making one residue 7% smaller cut one cycle's a hundredfold, and giving fragments that differ only in H their own sizes, in place of one, moved some onsets by over 200 K, in several functionals alike. The model also assumes that H crowds only H, that bare metal atoms crowd only each other, that a co-reactant's own O, N, halogen, Si, B, Al or Zn species crowd only each other (but for O beside a halide or oxide precursor), and that all the rest crowd each other. In DFT's layers those groups do crowd each other. The assumption stands in for a real layer's defects and for reactions on top of it, so the groups' amounts can add up to more than a real face holds. One further run has a single group. Where a layer was calculated in two cells, and its lone fragment binds more strongly in the wider one than in the narrower, that gain is left out, as is any smaller repulsion."}, "checks_against_measurements": ["This model missed our pass mark against published processes (70% of each outcome right, and temperatures within 50 K, better than guessing their median and 75% in order). So did an earlier version, whose cases guided its changes. It ran at its own doses, on flat faces, and is fitted to no case, but wasn't built blind to any. Growth counted, self-limited or not, at any temperature that the paper tried, unless one foreign solid stayed favoured. The figures are rev-vdW-DF2's. Its new cases are too few for a pass. Of 6 processes that grew the metal, it grew it in 3, but all of those are just old cases with one more dose. In 6 that grew an oxide or a nitride, it grew no metal, but nothing else either. For 7 precursors, its temperatures of decomposition were a mean 219 K from the published ones (42% of the absolute temperature; +162 K with its sign), or 120 K (23%; +40 K) if their carbon can become graphite, against 85 K for guessing their median. Many of the published ones are only upper bounds, and one is disputed. On the old cases, which are no test of the changes, it grew the metal in 19 of the 24 that did (RPBE in 4, and rev-vdW-DF2 in 2 if every adsorbate crowds every other), and wrongly in 3 of the 11 that didn't. It was off by 78 K (16%; +58 K) in 18 lowest reported temperatures of growth, against 47 K for guessing, and by 267 K (50%; +255 K) in 8 of decomposition, or 126 K (24%; +37 K) with graphite, against 86 K. Temperatures outside 50 to 650 °C count as those ends, and without graphite 9 of the 15 precursors didn't decompose below 650 °C. Most of the processes that grew the metal burn the ligands of Ru, Rh or Ir, and none confirms the model's growth from a chloride, or of a silicide or an aluminide.", "Against the tabulated enthalpies of 26 whole reactions of 12 precursors (halides, carbonyls and RuO₄), for each molecule of precursor, the mean absolute error was 1.57 eV (47% of the mean size) in rev-vdW-DF2, 1.59 (47%) in r²SCAN+rVV10, 1.94 (57%) in optB88-vdW and 1.76 (52%) in RPBE. Every one was too far uphill in every method, so the methods' spread doesn't show this error. VASP repeated three of them in all but RPBE, and was a further 0.05 to 0.36 eV uphill (2% to 13% of the error). In rev-vdW-DF2, 93 differences between them of over 0.3 eV (5.1 on average) were 15% off, and 95% had the right sign. So rev-vdW-DF2 missed our pass mark (0.5 eV and 15%). For 3 that burn two precursors' ligands, the mean absolute error was 5.53 eV (8.9% of the mean size) in rev-vdW-DF2, 4.46 (7.1%) in r²SCAN+rVV10, 5.67 (9.1%) in optB88-vdW and 4.88 (7.8%) in RPBE. So rev-vdW-DF2 missed our pass mark (the same).", "Against 15 barriers of small molecules on Ru, Rh, Ir and NiAl, derived from measurements (three are those of functionals that match molecular beams, one of them RPBE), the mean absolute error was 0.41 eV (46% of the mean size) in rev-vdW-DF2, 0.50 (55%) in r²SCAN+rVV10, 0.35 (39%) in optB88-vdW and 0.16 (18%) in RPBE. On average rev-vdW-DF2 put the 7 from the gas 0.56 eV (77%) too low, the 5 splittings on the surface 0.29 eV (31%) too low and the 3 recombinations 0.28 eV (22%) too high. In rev-vdW-DF2, 29 differences between them of over 0.2 eV (0.87 on average) were 58% off, and 86% had the right sign. So rev-vdW-DF2 missed our pass mark (0.2 eV and 25%, with differences under 50% off and 85% right in sign). RPBE met it. Trends between faces are barely tested. No measured case had a halogen, a precursor or a large ligand, or was on Mo or a silicide.", "Against 9 binding energies of H, O and small molecules on Ru, Rh and Ir, derived from measurements, the mean absolute error was 0.33 eV (29% of the mean size) in rev-vdW-DF2, 0.49 (43%) in r²SCAN+rVV10, 0.33 (29%) in optB88-vdW and 0.29 (25%) in RPBE. In rev-vdW-DF2, all of them were too strong. RPBE's error is mostly that of NH₃ and two alkanes, which it binds too weakly or not at all. In rev-vdW-DF2, 7 differences between them of over 0.2 eV (0.61 on average) were 25% off, and 100% had the right sign. So rev-vdW-DF2 missed our pass mark (0.2 eV and 25%, with differences under 50% off and 85% right in sign). Trends between faces are barely tested. No measured case had a halogen, a precursor or a large ligand, or was on Mo or a compound."], "this_network": {"fragments": 84, "steps": {"with a saddle": 111, "with no saddle on their lowest proposed path": 1, "with an estimated top": 6, "dropped, since a fragment of theirs falls apart by itself": 2, "left out for want of a value": 1}, "layers": 13, "left_out": ["TiCpCl3* + AlI3* → TiCpCl2* + AlClI3*"]}, "how_steps_are_given": "Each functional's list is the reaction energy and the barrier (electronic, in eV), and log10 of the rate constant per second at 200, 300 and 400 °C. All are for the bare face, and count from reactants that lie apart, so crowding changes them. A rate is the constant times each reactant's coverage, and a landing's is for one site at its dose's pressure. The bonds and the prefactor are rev-vdW-DF2's, and the prefactor goes with the electronic barrier at 300 °C. The lists of fastest steps rank only scissions, chosen transfers and desorption, and not additions or most other reverse steps, which may be faster.", "cycle": {"simulation": "rev-vdW-DF2's at 400 °C", "outcome": "etching, with solid TiC favoured; a dose converts or removes nearly all of the main solid within reach, so the amounts may depend on that assumed depth", "route": "A closed route for one unit of film, which doesn't run at any useful rate. It's pieced together from the commonest steps in any of that simulation's cycles, with a preference for taking up a co-reactant and for ordinary by-products.", "net": {"reaction": "TiCpCl3(g) + 5/2 [AlI3]2(g) + 15/2 H2(g) → Al3Ti(s) + AlCp(g) + AlCl3(g) + 15 HI(g)", "electronic energy, and free energy at 200, 300 and 400 °C with each gas at 1 bar, in eV": {"rev-vdW-DF2": [17.06, 12.17, 11.28, 10.41], "r²SCAN+rVV10": [18.31, 13.43, 12.53, 11.66], "optB88-vdW": [18.15, 13.26, 12.37, 11.5], "RPBE": [15.65, 10.76, 9.87, 9.0]}, "agreement": "The functionals agree on the sign at 300 °C, where they differ by up to 2.66 eV, or 23% of its mean size.", "by_other_methods": {"about": "Enthalpy at 298 K, partly from measurement. The gases and the solid's free atoms are in each method, in Gaussians, with rev-vdW-DF2's vibrations. The atoms condense by their elements' measured enthalpies of sublimation (CRC Handbook, 2000), and a compound forms from its elements in rev-vdW-DF2. It has no spin–orbit coupling, whose lowering of a heavy atom would put deposition further downhill. No rate or simulation uses it. Against the tabulated enthalpies of 12 reductions of gaseous halides and oxides by H₂, the mean absolute error was 0.46 eV (20% of the mean size) in ωB97M-V, 0.55 (23%) in ωB97M(2) and 0.35 (15%) in CCSD(T). So ωB97M-V missed our pass mark (0.5 eV and 15%). On the 26 reactions by which the slabs' methods were checked, the mean absolute error was 0.72 eV (21% of the mean size) in ωB97M-V, 0.85 (25%) in ωB97M(2) and 0.32 (9.4%) in CCSD(T). On the 3 that burn ligands, the mean absolute error was 1.68 eV (2.7% of the mean size) in ωB97M-V, 1.68 (2.7%) in ωB97M(2) and 0.32 (2.1%) in CCSD(T) (on the 1 that gave a value). No scored case had Rh or Ir.", "enthalpy_at_25_°C_eV": {"CCSD(T)": 17.42, "ωB97M-V": 16.43, "ωB97M(2)": 17.4}}}, "doses": [{"dose": "TiCpCl3", "sum": "4 Al3Ti(s) + TiCpCl3(g) → 5 TiAl2(s) + AlCp(g) + AlCl3(g)", "steps": [{"step": "TiCpCl3(g) → TiCpCl3*", "rev-vdW-DF2": [-0.92, 0.0, 3.7, 3.7, 3.7], "r²SCAN+rVV10": [-1.12, 0.0, 3.7, 3.7, 3.7], "optB88-vdW": [-1.07, 0.0, 3.7, 3.7, 3.7], "RPBE": [-0.1, 0.0, 0.4, 0.4, 0.5]}, {"step": "TiCpCl3* → TiCpCl2* + Cl*", "rev-vdW-DF2": [-0.87, 8.9, 9.5, 9.9], "r²SCAN+rVV10": [-0.87, 0.4, 7.8, 8.6, 9.1], "optB88-vdW": [-0.75, 9.0, 9.5, 9.9], "RPBE": [-0.43, 0.58, 5.9, 7.0, 7.7], "bonds_at_the_saddle": "Ti–Cl 3.10 Å", "log10_prefactor": 12.1}, {"step": "TiCpCl2* → TiCl2* + (Cp)*", "note": "Its top is the highest of several saddles.", "rev-vdW-DF2": [0.8, 1.39, -0.5, 2.1, 3.8], "r²SCAN+rVV10": [0.93, 1.55, -2.1, 0.7, 2.7], "optB88-vdW": [0.78, 1.34, 0.1, 2.6, 4.3], "RPBE": [0.69, 1.27, 0.8, 3.1, 4.7], "bonds_at_the_saddle": "Ti–C 3.95 Å", "log10_prefactor": 14.3}, {"step": "TiCl2* → TiCl* + Cl*", "rev-vdW-DF2": [0.64, 0.84, 4.1, 5.6, 6.7], "r²SCAN+rVV10": [0.57, 0.79, 4.5, 6.0, 7.0], "optB88-vdW": [0.64, 0.84, 4.1, 5.6, 6.7], "RPBE": [0.4, 0.66, 5.9, 7.2, 8.0], "bonds_at_the_saddle": "Ti–Cl 3.15 Å", "log10_prefactor": 13.0}, {"step": "TiCl* → Ti* + Cl*", "rev-vdW-DF2": [0.92, 0.99, 1.9, 3.7, 5.0], "r²SCAN+rVV10": [1.03, 1.12, 0.5, 2.6, 4.0], "optB88-vdW": [0.92, 0.97, 2.1, 3.9, 5.2], "RPBE": [1.07, 1.11, 0.6, 2.7, 4.1], "bonds_at_the_saddle": "Ti–Cl 3.93 Å", "log10_prefactor": 12.4}, {"step": "Ti* → Ti(s)", "reaction_energy_eV": {"rev-vdW-DF2": -0.8, "r²SCAN+rVV10": -0.58, "optB88-vdW": -0.79, "RPBE": -0.67}}, {"step": "Al3Ti(s) → TiAl2(s) + Al*", "times": "4", "reaction_energy_eV": {"rev-vdW-DF2": 0.32, "r²SCAN+rVV10": 0.39, "RPBE": 0.32}}, {"step": "Al* + (Cp)* → Al(Cp)*", "rev-vdW-DF2": [-0.42, 0.37, 8.6, 9.3, 9.7], "r²SCAN+rVV10": [-0.59, 0.39, 8.4, 9.1, 9.6], "optB88-vdW": [-0.38, 0.39, 8.4, 9.1, 9.6], "RPBE": [-0.54, 0.38, 8.5, 9.2, 9.7], "bonds_at_the_saddle": "Al–C 2.56 Å", "log10_prefactor": 12.5}, {"step": "Al(Cp)* → AlCp(g)", "rev-vdW-DF2": [1.94, 1.94, -3.7, -0.3, 2.1], "r²SCAN+rVV10": [2.32, 2.32, -7.8, -3.7, -0.8], "optB88-vdW": [1.86, 1.86, -2.8, 0.4, 2.7], "RPBE": [1.3, 1.3, 3.1, 5.3, 6.8], "log10_prefactor": 16.7}, {"step": "1/2 Ti(s) + Al* → 1/2 TiAl2(s)", "times": "2", "reaction_energy_eV": {"rev-vdW-DF2": -0.69, "r²SCAN+rVV10": -0.79, "optB88-vdW": -0.66, "RPBE": -0.66}}, {"step": "Al* + Cl* → AlCl*", "rev-vdW-DF2": [-0.28, 0.4, 8.4, 9.2, 9.7], "r²SCAN+rVV10": [-0.35, 0.49, 7.5, 8.4, 9.0], "optB88-vdW": [-0.28, 0.39, 8.5, 9.2, 9.7], "RPBE": [-0.33, 0.39, 8.5, 9.2, 9.7], "bonds_at_the_saddle": "Al–Cl 2.77 Å", "log10_prefactor": 12.7}, {"step": "AlCl* + Cl* → AlCl2*", "rev-vdW-DF2": [-0.34, 0.02, 12.2, 12.2, 12.2], "r²SCAN+rVV10": [-0.35, 0.05, 11.9, 12.0, 12.0], "optB88-vdW": [-0.34, 0.02, 12.2, 12.2, 12.3], "RPBE": [-0.27, 0.07, 11.7, 11.8, 11.9], "bonds_at_the_saddle": "Al–Cl 3.19 Å", "log10_prefactor": 12.4}, {"step": "AlCl2* + Cl* → AlCl3*", "rev-vdW-DF2": [-0.2, 0.04, 11.8, 11.9, 11.9], "r²SCAN+rVV10": [-0.23, 0.05, 11.6, 11.7, 11.8], "optB88-vdW": [-0.22, 0.03, 11.8, 11.9, 11.9], "RPBE": [-0.14, 0.11, 11.0, 11.2, 11.4], "bonds_at_the_saddle": "Al–Cl 3.10 Å", "log10_prefactor": 12.2}, {"step": "AlCl3* → AlCl3(g)", "rev-vdW-DF2": [2.06, 2.06, -4.8, -1.2, 1.4], "r²SCAN+rVV10": [2.14, 2.14, -5.7, -1.9, 0.8], "optB88-vdW": [2.05, 2.05, -4.6, -1.0, 1.5], "RPBE": [1.22, 1.22, 4.2, 6.3, 7.7], "log10_prefactor": 17.0}]}, {"dose": "AlI3", "sum": "5 TiAl2(s) + 5/2 [AlI3]2(g) → 5 Al3Ti(s) + 15 I*", "steps": [{"step": "[AlI3]2(g) → 2 AlI3*", "times": "5/2", "rev-vdW-DF2": [-3.86, 0.0, 3.1, 1.4, 0.2], "r²SCAN+rVV10": [-3.81, 0.0, 4.0, 2.5, 1.1], "optB88-vdW": [-3.72, 0.0, 3.4, 1.7, 0.4], "RPBE": [-2.08, 0.0, -0.9, -1.9, -2.6]}, {"step": "AlI3* → AlI2* + I*", "times": "5", "rev-vdW-DF2": [-0.03, 0.01, 12.2, 12.2, 12.2], "r²SCAN+rVV10": [-0.06, 0.0, 12.2, 12.2, 12.2], "optB88-vdW": [-0.04, 0.0, 12.2, 12.2, 12.2], "RPBE": [-0.14, 0.0, 12.2, 12.2, 12.2], "bonds_at_the_saddle": "Al–I 3.01 Å", "log10_prefactor": 12.3}, {"step": "AlI2* → AlI* + I*", "times": "5", "rev-vdW-DF2": [0.3, 0.3, 9.8, 10.2, 10.6], "r²SCAN+rVV10": [9.6, 10.1, 10.5], "optB88-vdW": [9.9, 10.3, 10.6], "RPBE": [0.2, 0.23, 10.0, 10.4, 10.7], "bonds_at_the_saddle": "Al–I 3.38 Å", "log10_prefactor": 12.9}, {"step": "AlI* → Al* + I*", "times": "5", "rev-vdW-DF2": [0.14, 0.52, 7.0, 7.9, 8.6], "r²SCAN+rVV10": [0.19, 0.62, 5.8, 7.0, 7.8], "optB88-vdW": [0.15, 0.52, 6.9, 7.9, 8.5], "RPBE": [0.2, 0.57, 6.4, 7.5, 8.2], "bonds_at_the_saddle": "Al–I 3.02 Å", "log10_prefactor": 12.5}, {"step": "TiAl2(s) + Al* → Al3Ti(s)", "times": "5", "reaction_energy_eV": {"rev-vdW-DF2": -0.32, "r²SCAN+rVV10": -0.39, "RPBE": -0.32}}]}, {"dose": "H2", "sum": "15/2 H2(g) + 15 I* → 15 HI(g)", "steps": [{"step": "H2(g) → H2*", "times": "15/2", "rev-vdW-DF2": [-0.05, 0.0, 5.8, 5.7, 5.7], "r²SCAN+rVV10": [-0.05, 0.0, 5.8, 5.7, 5.7], "optB88-vdW": [-0.06, 0.0, 5.8, 5.7, 5.7], "RPBE": [0.01, 0.01, 5.8, 5.7, 5.7]}, {"step": "H2* → 2 H*", "times": "15/2", "note": "Its top is the highest of several saddles.", "rev-vdW-DF2": [-0.25, 0.45, 5.3, 6.2, 6.7], "r²SCAN+rVV10": [-0.32, 0.46, 5.3, 6.2, 6.7], "optB88-vdW": [-0.21, 0.47, 5.2, 6.0, 6.6], "RPBE": [0.02, 0.55, 4.3, 5.3, 6.0], "bonds_at_the_saddle": "H–H 0.78 Å", "log10_prefactor": 10.2}, {"step": "H* + I* → HI*", "times": "15", "rev-vdW-DF2": [1.43, 1.43, -1.7, 0.9, 2.8], "r²SCAN+rVV10": [1.56, 1.56, -3.1, -0.2, 1.8], "optB88-vdW": [1.44, 1.44, -1.9, 0.7, 2.6], "RPBE": [1.28, 1.31, -0.5, 1.8, 3.5], "bonds_at_the_saddle": "I–H 1.74 Å", "log10_prefactor": 13.5}, {"step": "HI* → HI(g)", "times": "15", "rev-vdW-DF2": [0.3, 0.3, 11.6, 12.0, 12.3], "r²SCAN+rVV10": [0.28, 0.28, 11.9, 12.2, 12.5], "optB88-vdW": [0.34, 0.34, 11.2, 11.7, 12.0], "RPBE": [-0.02, 0.0, 13.0, 13.1, 13.1], "log10_prefactor": 14.7}]}]}, "competing_reactions": {"fastest_steps_of_each_reactant_and_ligand": {"TiCpCl3*": [{"step": "TiCpCl3* + AlI2* → TiCpCl2* + AlClI2*", "note": "Its top isn't a converged saddle, but is held where a learned potential's was.", "rev-vdW-DF2": [-0.98, 0.15, 10.5, 10.8, 11.0], "r²SCAN+rVV10": [-0.99, 0.14, 10.7, 10.9, 11.1], "optB88-vdW": [-0.87, 0.11, 10.9, 11.1, 11.3], "RPBE": [-0.45, 0.41, 7.8, 8.5, 9.1], "log10_prefactor": 12.1}, {"step": "TiCpCl3* → TiCpCl2* + Cl*", "values": "as above"}, {"step": "TiCpCl3* → TiCpCl3(g)", "rev-vdW-DF2": [0.92, 0.92, 7.6, 9.1, 10.2], "r²SCAN+rVV10": [1.12, 1.12, 5.5, 7.4, 8.7], "optB88-vdW": [1.07, 1.07, 6.1, 7.9, 9.1], "RPBE": [0.1, 0.1, 13.0, 13.1, 13.1], "log10_prefactor": 17.3}], "AlI3*": [{"step": "AlI3* → AlI2* + I*", "values": "as above"}, {"step": "AlI3* → AlI3(g)", "rev-vdW-DF2": [2.43, 2.43, -8.1, -3.8, -0.8], "r²SCAN+rVV10": [2.47, 2.47, -8.6, -4.2, -1.1], "optB88-vdW": [2.38, 2.38, -7.5, -3.3, -0.4], "RPBE": [1.36, 1.36, 3.3, 5.7, 7.3], "log10_prefactor": 17.6}], "H2*": [{"step": "H2* → H2(g)", "rev-vdW-DF2": [0.05, 0.05, 11.3, 11.2, 11.1], "r²SCAN+rVV10": [0.05, 0.05, 11.3, 11.2, 11.2], "optB88-vdW": [0.06, 0.06, 11.1, 11.1, 11.0], "RPBE": [-0.01, 0.0, 11.9, 11.8, 11.6], "log10_prefactor": 11.7}, {"step": "H2* → 2 H*", "values": "as above"}, {"step": "H2* + Cl* → HCl* + H*", "note": "Its top is the highest of several saddles.", "rev-vdW-DF2": [1.07, 1.28, -3.1, -0.9, 0.6], "r²SCAN+rVV10": [1.09, 1.31, -3.4, -1.2, 0.4], "optB88-vdW": [1.15, 1.38, -4.1, -1.8, -0.1], "RPBE": [1.1, 1.41, -4.5, -2.1, -0.4], "bonds_at_the_saddle": "H–H 1.30 Å, H–Cl 1.42 Å", "log10_prefactor": 10.3}], "(Cp)*": [{"step": "(Cp)* → cyclo[CCHCHCHCH]* + H*", "rev-vdW-DF2": [0.5, 1.02, 3.6, 5.2, 6.3], "r²SCAN+rVV10": [0.49, 1.0, 3.8, 5.3, 6.4], "optB88-vdW": [0.48, 1.1, 2.7, 4.4, 5.6], "RPBE": [0.67, 1.22, 1.5, 3.4, 4.8], "bonds_at_the_saddle": "C–H 1.64 Å", "log10_prefactor": 14.1}]}, "the_precursor_alone": {"about": "One dose and purge of the precursor on the clean face at 400 °C, in rev-vdW-DF2's simulation.", "gases_given_off_less_taken_up_per_nm2": {"H2(g)": 3.6, "TiCpCl3(g)": -3.5, "AlCl3(g)": 2.1, "TiCl4(g)": 0.91, "AlCp(g)": 0.51, "AlCl(g)": 0.49, "TiCl3(g)": 0.0071}, "left_on_each_nm2": {"CCC*": 1.8, "Ti(cyclo[CCHCHCHCH])*": 1.5, "C*": 0.23}, "one_of_its_routes": "Al3Ti(s) + TiCpCl3(g) → TiAl2(s) + Ti(cyclo[CCHCHCHCH])* + AlCl3(g) + 1/2 H2(g)", "steps": [{"step": "TiCpCl3(g) → TiCpCl3*", "values": "as above"}, {"step": "TiCpCl3* → TiCpCl2* + Cl*", "values": "as above"}, {"step": "TiCpCl2* → TiCpCl* + Cl*", "rev-vdW-DF2": [0.21, 0.3, 9.8, 10.3, 10.7], "r²SCAN+rVV10": [0.38, 0.38, 9.6, 10.1, 10.6], "optB88-vdW": [0.24, 0.31, 9.7, 10.3, 10.7], "RPBE": [0.15, 0.25, 10.3, 10.7, 11.1], "bonds_at_the_saddle": "Ti–Cl 3.31 Å", "log10_prefactor": 13.0}, {"step": "TiCpCl* → Ti(Cp)* + Cl*", "rev-vdW-DF2": [0.14, 0.38, 8.8, 9.6, 10.1], "r²SCAN+rVV10": [-0.07, 0.21, 10.7, 11.1, 11.3], "optB88-vdW": [0.13, 0.36, 9.0, 9.7, 10.2], "RPBE": [-0.11, 0.28, 10.0, 10.5, 10.9], "bonds_at_the_saddle": "Ti–Cl 3.29 Å", "log10_prefactor": 12.9}, {"step": "Ti(Cp)* → Ti(cyclo[CCHCHCHCH])* + H*", "rev-vdW-DF2": [0.64, 1.7, -4.1, -1.2, 0.8], "r²SCAN+rVV10": [0.74, 1.96, -6.8, -3.5, -1.1], "optB88-vdW": [0.63, 1.76, -4.7, -1.8, 0.3], "RPBE": [0.93, 1.9, -6.2, -3.0, -0.7], "bonds_at_the_saddle": "C–H 1.62 Å", "log10_prefactor": 13.7}, {"step": "2 H* → H2*", "times": "1/2", "note": "Its top is the highest of several saddles.", "rev-vdW-DF2": [0.25, 0.7, 6.2, 7.6, 8.6], "r²SCAN+rVV10": [0.32, 0.78, 5.4, 7.0, 8.1], "optB88-vdW": [0.21, 0.68, 6.4, 7.8, 8.8], "RPBE": [-0.02, 0.54, 7.9, 9.1, 9.9], "bonds_at_the_saddle": "H–H 0.78 Å", "log10_prefactor": 13.8}, {"step": "H2* → H2(g)", "times": "1/2", "values": "as above"}, {"step": "Al3Ti(s) → TiAl2(s) + Al*", "values": "as above"}, {"step": "Al* + Cl* → AlCl*", "values": "as above"}, {"step": "AlCl* + Cl* → AlCl2*", "values": "as above"}, {"step": "AlCl2* + Cl* → AlCl3*", "values": "as above"}, {"step": "AlCl3* → AlCl3(g)", "values": "as above"}]}, "by_thermodynamics": {"about": "Each reactant's most favourable overall reaction by itself or with the film, whatever its rate, among the calculated solids and this network's gases, by rev-vdW-DF2's free energy at 300 °C.", "TiCpCl3": {"reaction": "4 Al3Ti(s) + TiCpCl3(g) → AlCl3(s) + 5 TiC(s) + 11 Al(s) + 5/2 H2(g)", "electronic energy, and free energy at 200, 300 and 400 °C with each gas at 1 bar, in eV": {"rev-vdW-DF2": [-3.36, -4.58, -4.71, -4.83], "r²SCAN+rVV10": [-3.48, -4.7, -4.83, -4.95], "optB88-vdW": [-3.68, -4.91, -5.03, -5.16], "RPBE": [-0.42, -1.65, -1.77, -1.9]}, "agreement": "The functionals agree on the sign at 300 °C, where they differ by up to 3.26 eV, or 80% of its mean size."}, "AlI3": "none", "H2": "none"}, "decomposition_in_the_gas": {"method": "Single points in Gaussian bases in our DFT code, on PBE0-D3(BJ) structures, for the single steps that a search with the learned potential OrbMol-v2 found likeliest. Saddles have transition-state theory's rates, and bonds that break without one a ceiling, from rejoining at every collision. The rates are for 10 Pa of the vapour in 100 Pa of N2, and are forward ones alone, so less is lost where the products rejoin. Surfaces, chains and routes of several steps aren't counted, and can be far faster. Against 5 measured rates of silanes' and aluminium alkyls' eliminations at high pressure, the rates were off by a mean factor of 18.1 in ωB97M-V, 19.8 in PBE0-D3(BJ) and 86.0 in r²SCAN-D4. As free-energy barriers, in ωB97M-V, 8 differences between them of over 0.2 eV (0.68 on average) were 29% off, and 100% had the right sign. So ωB97M-V missed our pass mark (tenfold, with differences under 50% off and 85% right in sign). No transition metal's rate was checked, nor the slowing at low pressure. These rates aren't in the simulation.", "TiCpCl3": {"fastest_at_400_°C": "TiCpCl3 → TiCl3 + Cp", "doubts": ["Some of these results are doubtful; see the notes after them."], "log10 of a ceiling on the calculated channels' forward rate per second at 200, 300 and 400 °C": {"ωB97M-V": [-12.3, -6.8, -3.0], "PBE0-D3(BJ)": [-13.6, -7.9, -3.9], "r²SCAN-D4": [-15.0, -9.1, -4.9], "ωB97M(2)": [-17.0, -10.7, -6.3], "CCSD(T)": [-16.8, -10.5, -6.1]}, "notes_on_the_results": {"doubts": ["ωB97M-V's energy of TiCpCl3 → TiCl3 + Cp is 40 kJ/mol below CCSD(T)'s 346 (both electronic), so the main value is unsure."]}}, "AlI3": {"fastest_at_400_°C": "AlI3 → AlI2 + I", "log10 of a ceiling on the calculated channels' forward rate per second at 200, 300 and 400 °C": {"ωB97M-V": [-21.0, -15.3, -11.3], "PBE0-D3(BJ)": [-20.9, -15.2, -11.2], "r²SCAN-D4": [-20.4, -14.8, -10.9], "ωB97M(2)": [-22.0, -16.1, -12.0], "CCSD(T)": [-21.9, -16.1, -12.0]}, "notes_on_the_results": {"doubts": ["The splitting of Al2I6 isn't counted as decomposition. In ωB97M-V, 14.1% of the formula units in 10 Pa are single AlI3 at 100 °C, and 100% at 400 °C. The total lacks their reactions with each other, and the oligomers' own channels."]}}, "H2": {"fastest_at_400_°C": "H2 → 2 H", "log10 of a ceiling on the calculated channels' forward rate per second at 200, 300 and 400 °C": {"ωB97M-V": [-39.8, -31.6, -25.8], "PBE0-D3(BJ)": [-38.0, -30.1, -24.5], "r²SCAN-D4": [-39.4, -31.3, -25.6], "ωB97M(2)": [-39.8, -31.6, -25.8], "CCSD(T)": [-40.2, -31.9, -26.1]}}}}, "simulated_growth": {"about": "Simulated every 25 °C. Growth is the metal's atoms a nm² in the last cycle, and counts from 0.15. It's unlimited, as in chemical vapour deposition, if it's over 30 or if a dose of the precursor by itself still deposits over a quarter as much after 200 to 1,900 s of it, on the shared steps, which lack any traps or routes that this cycle's add. That deposit may then still be changing, by tenfold or more. What one reactant deposits otherwise is named at about that share, and etching is a net loss of the metal. Such rates assume an endless supply of gas. Self-limited growth needn't be saturated, since the cycle may clear the residues that stop a reactant by itself. A window is where growth is self-limited, the metal's share of the deposit is within 9 at.% of the film's, the precursor doesn't go on depositing with its residues, and no foreign solid is named. One is named only if it's favoured at the end of every dose (in unlimited growth, of the precursor's), among the elements and the incomplete set of compounds, nearly all binary, that were calculated. The face also has to hold over one atom a nm² of each of its foreign elements, even if only in whole ligands, so a solid may be favoured within a window too. Of several, the one that gains most for each of its atoms is named, though another may be more stable. All four functionals put every checked deposition from a halide, a carbonyl or RuO4 too far uphill, by about half of its enthalpy's mean size, so a lack of growth, or etching, may be false even where they agree.", "doubt": "The precursor's carbon has no sink in the model's main runs, so any that stays shuts the face, and limits the growth by assumption. A lack of deposition by the precursor alone, or a window's upper end, is therefore no sign that it's stable. In the other limit, if its carbon can also become graphite with no barrier, which may be too easy, the precursor alone first goes on depositing at 350 °C in rev-vdW-DF2. Only bare C atoms and chains become graphite, so any other fragments can jam the face, and delay that by over 100 K. In rev-vdW-DF2 at 350 to 400 °C a dose converts or removes nearly all of the main solid in the one layer within reach, so with a deeper reach it might go on.", "rev-vdW-DF2": {"outcomes": {"50 °C": "no growth of Al3Ti", "75 to 275 °C": "no growth of Al3Ti, with solid TiC favoured", "300 to 325 °C": "etching, with solid TiC favoured", "350 to 375 °C": "etching, with solid C favoured; a dose converts or removes nearly all of the main solid within reach, so the amounts may depend on that assumed depth", "400 to 425 °C": "etching, with solid TiC favoured; a dose converts or removes nearly all of the main solid within reach, so the amounts may depend on that assumed depth", "450 to 650 °C": "etching, with solid C favoured; a dose converts or removes nearly all of the main solid within reach, so the amounts may depend on that assumed depth"}, "°C": [100, 150, 200, 250, 300, 350, 400], "Ti in a cycle": [0, 0, 0, -0.04, -0.52, -3.8, -3.8], "Al in a cycle": [0, 0, 0, -0.12, -1.6, -11, -11], "Ti from the precursor alone, with no sink for its carbon": [0, 0, 0, 0, 0, 0.028, 0], "Ti from the precursor alone, if its residues can form solids, and its carbon graphite, with no barrier": [0, 0, 0, 0, 0, 0.22, 6.1], "C left in broken ligands by its first dose": [0, 0, 0.53, 1.9, 6.0, 11, 13], "at_275_°C_where_the_cycles_give_no_growth": {"left_on_each_nm2": {"Ti(Cp)*": 2.9, "I*": 1.7, "AlI2*": 1.7, "CCC*": 0.99}}}, "r²SCAN+rVV10": {"outcomes": {"50 °C": "no growth of Al3Ti, with solid TiH2 favoured", "75 °C": "no growth of Al3Ti", "100 to 375 °C": "no growth of Al3Ti, with solid TiC favoured", "400 to 450 °C": "etching, with solid TiC favoured", "475 to 650 °C": "etching, with solid C favoured; a dose converts or removes nearly all of the main solid within reach, so the amounts may depend on that assumed depth"}, "°C": [100, 150, 200, 250, 300, 350, 400], "Ti in a cycle": [0, 0, 0, 0, 0, -0.027, -0.21], "Al in a cycle": [0, 0, 0, 0, 0, -0.08, -0.63], "Ti from the precursor alone, with no sink for its carbon": [0, 0, 0, 0, 0, 0, 0.013], "Ti from the precursor alone, if its residues can form solids, and its carbon graphite, with no barrier": [0, 0, 0, 0, 0, 0.01, 1.2], "C left in broken ligands by its first dose": [0, 0, 0, 1.1, 2.3, 7.0], "at_375_°C_where_the_cycles_give_no_growth": {"left_on_each_nm2": {"CCC*": 2.8, "Ti(Cp)*": 1.7, "AlI2*": 1.4, "Al*": 0.71}}}, "optB88-vdW": {"outcomes": {"50 to 250 °C": "no growth of Al3Ti, with solid TiC favoured", "275 °C": "etching, with solid TiC favoured", "300 to 325 °C": "etching, with solid TiC favoured; a dose converts or removes nearly all of the main solid within reach, so the amounts may depend on that assumed depth", "350 to 375 °C": "etching, with solid C favoured; a dose converts or removes nearly all of the main solid within reach, so the amounts may depend on that assumed depth", "400 °C": "etching, with solid TiC favoured; a dose converts or removes nearly all of the main solid within reach, so the amounts may depend on that assumed depth", "425 to 650 °C": "etching, with solid C favoured; a dose converts or removes nearly all of the main solid within reach, so the amounts may depend on that assumed depth"}, "°C": [100, 150, 200, 250, 300, 350, 400], "Ti in a cycle": [0, 0, -0.0076, -0.14, -2.6, -3.8, -3.8], "Al in a cycle": [-0.0057, 0, -0.023, -0.42, -7.8, -11, -11], "Ti from the precursor alone, with no sink for its carbon": [0, 0, 0, 0, 0.0059, 0.009, 0], "Ti from the precursor alone, if its residues can form solids, and its carbon graphite, with no barrier": [0, 0, 0, 0, 0.01, 0.25, 6.7], "where_the_film_loses_almost_only_Al,_which_can't_last": "100 °C", "C left in broken ligands by its first dose": [0, 0.0061, 0.47, 0.91, 3.7, 9.8, 14], "at_250_°C_where_the_cycles_give_no_growth": {"left_on_each_nm2": {"Ti(Cp)*": 3.5, "AlI2*": 2.0, "I*": 1.4, "CCC*": 0.27}}}, "RPBE": {"outcomes": {"50 to 225 °C": "no growth of Al3Ti", "250 to 275 °C": "etching", "300 to 650 °C": "etching; a dose converts or removes nearly all of the main solid within reach, so the amounts may depend on that assumed depth"}, "°C": [100, 150, 200, 250, 300, 350, 400], "Ti in a cycle": [0, 0, -0.018, -0.53, -3.8, -3.8, -3.8], "Al in a cycle": [0, 0, -0.054, -1.6, -11, -11, -11], "Ti from the precursor alone, with no sink for its carbon": [0, 0, 0, 0, 0, 0, 0], "Ti from the precursor alone, if its residues can form solids, and its carbon graphite, with no barrier": [0, 0, 0, 0, 0, 0, 0], "C left in broken ligands by its first dose": [0, 0, 0, 0, 0, 0, 0], "at_225_°C_where_the_cycles_give_no_growth": {"left_on_each_nm2": {"Al*": 0.11}}}, "rev-vdW-DF2, if every adsorbate crowds every other": {"50 to 75 °C": "no growth of Al3Ti", "100 to 275 °C": "no growth of Al3Ti, with solid TiC favoured", "300 to 350 °C": "etching, with solid TiC favoured", "375 to 450 °C": "etching, with solid TiC favoured; a dose converts or removes nearly all of the main solid within reach, so the amounts may depend on that assumed depth", "475 to 650 °C": "etching, with solid C favoured; a dose converts or removes nearly all of the main solid within reach, so the amounts may depend on that assumed depth"}, "rev-vdW-DF2, if a metal atom can join or leave the film with one halogen, as at a kink": {"50 °C": "no growth of Al3Ti", "75 to 225 °C": "no growth of Al3Ti, with solid TiC favoured", "250 to 275 °C": "etching, with solid TiC favoured", "300 °C": "etching, with solid TiC favoured; a dose converts or removes nearly all of the main solid within reach, so the amounts may depend on that assumed depth", "325 to 650 °C": "etching, with solid C favoured; a dose converts or removes nearly all of the main solid within reach, so the amounts may depend on that assumed depth"}}, "one_simulated_cycle": {"about": "Cycle 29 of rev-vdW-DF2's simulation at 400 °C, on each nm². Only the largest amounts are given.", "doses": [{"dose": "TiCpCl3", "gases_given_off_less_taken_up": {"AlI(g)": 0.9, "AlI3(g)": 0.048}, "left_after_its_purge": {"CCC*": 5.4, "I*": 0.66, "AlI2*": 0.26, "Al*": 0.18, "AlI*": 0.057}, "change_in_solids": {"Al3Ti(s)": -1.4, "TiAl2(s)": 1.4}}, {"dose": "AlI3", "gases_given_off_less_taken_up": {"AlI(g)": 25, "AlI3(g)": -15, "TiI4(g)": 3.8, "I2(g)": 0.47, "I(g)": 0.078}, "left_after_its_purge": {"CCC*": 5.4, "I*": 4.4}, "change_in_solids": {"Al3Ti(s)": -2.3, "TiAl2(s)": -1.4}}, {"dose": "H2", "gases_given_off_less_taken_up": {"HI(g)": 2.1, "H2(g)": -1.0}, "left_after_its_purge": {"CCC*": 5.4, "I*": 2.3}, "change_in_solids": {}}]}, "simulated_window_up_to_400_°C": {"rev-vdW-DF2": "none", "r²SCAN+rVV10": "none", "optB88-vdW": "none", "RPBE": "none", "agreement": "No functional has one.", "rev-vdW-DF2, if every adsorbate crowds every other": "none", "rev-vdW-DF2, if the steps whose tops weren't found have no barrier": "none", "rev-vdW-DF2, if a metal atom can join or leave the film with one halogen, as at a kink": "none"}}